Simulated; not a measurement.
{"formula": "Hf2IrB2", "space_group": "P4/mbm", "property": "electric field gradients and quadrupole couplings", "method": {"name": "r²SCAN", "program": "dft", "known_error": "These runs use's own PAW data, which differ from the ground state's."}, "notes": ["The gradients are for atoms at rest. Vzz is the tensor's principal value of largest size. A coupling is the size of eQVzz/h, for the isotope's tabulated quadrupole moment Q (Stone, IAEA, INDC(NDS)-0833, 2021).", "Spin–orbit coupling is left out, which can move the gradients at and beside Hf and Ir. In our tests it moved some heavy elements' by next to nothing, and Bi's in Bi₂Se₃ by over half."], "caution": "Some of these results are doubtful; see the notes after them.", "structure": {"cell": {"a": 5.974, "c": 3.597}, "sites": [["Hf", "4g", 0.1777, 0.6777, 0], ["Ir", "2b", 0, 0, 0.5], ["B", "4h", 0.3885, 0.8885, 0.5]], "relaxed_in": "r²SCAN", "starting_structure": "a calculated one from the Alexandria database"}, "values": {"sites": {"Hf": {"Vzz_1e21_V_per_m2": 5.48, "asymmetry": 0.95, "isotope": "177Hf", "quadrupole_coupling_size_MHz": 447, "highest_NQR_line_MHz": 86.4}, "Ir": {"Vzz_1e21_V_per_m2": 8.76, "asymmetry": 0.0, "Vzz_axis": "along c", "isotope": "191Ir", "quadrupole_coupling_size_MHz": 173, "highest_NQR_line_MHz": 86.4}, "B": {"Vzz_1e21_V_per_m2": -0.42, "asymmetry": 0.63, "isotope": "11B", "quadrupole_coupling_size_MHz": 0.413, "highest_NQR_line_MHz": 0.22}}}, "ground_state": {"method": "r²SCAN", "program": "dft", "energy_above_hull_meV_per_atom": 74, "magnetic_order": "none"}, "notes_on_the_results": {"notes": ["By Löwdin's projections in the DFT code, Ir's d orbitals hold 7.77 electrons, and dxy + dx²−y² − (dxz + dyz)/2 − dz² is −0.29, with z along the axis of Vzz. These counts move charge from anions to cations, so they compare only between sites with like neighbours, and to about 0.03 electron. A positive imbalance makes Vzz more positive, but uneven p orbitals, which aren't counted, often outweigh it.", "The gradient at Ir is less sure than the known error says.", "At Hf and B, a coarser mesh of k-points may change the gradient by up to a quarter, or by 0.04 × 10²¹ V/m² where it is small.", "Where the asymmetry is near 1, Vzz's sign and axis say little."]}, "run_times": {"this_property": ["r²SCAN single point with electric field gradients (10 atoms, 2,940 k-points): 44 s on 4 vCPUs (Intel Xeon).", "r²SCAN single point with electric field gradients on a coarser k-mesh as a check (10 atoms, 1,408 k-points): 36 s on 4 vCPUs (Intel Xeon).", "r²SCAN single point (10 atoms, 648 k-points): 19 s on 4 vCPUs (AMD EPYC).", "Together these used 6.6 vCPU-minutes."]}}